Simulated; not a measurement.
{"formula": "Bi3OTe3", "space_group": "P6_3/m", "property": "orbital make-up of the electronic states", "method": {"name": "r²SCAN+rVV10, with Löwdin's projections of the states", "program": "our DFT code", "known_error": "In our tests on 61 crystals, our DFT code and VASP agreed within 0.05 eV on a centre and 1 point on a share nine times in ten, but another choice of orbitals often changes a share by 10 to 60% of itself, and typically moves a centre by 0.1 eV, or by 0.3 for an early metal's d and 0.7 for a metal's p."}, "notes": ["Our DFT code projects the states on free atoms' orbitals, made orthogonal by Löwdin's method, and our own script averages over energy, so counts and shares are approximate.", "A shell's centre is the mean energy of the middle 80% of its filled states, over all its element's atoms, and its marks are the means around their 10% and 90% points. Its count includes its share of the bonds, so a formally empty shell has one too.", "What a shell has below the lowest energy that is counted, as in the 2s bands of N, O and F, is left out, so its count can be short.", "Energies are from the Fermi level, and states are counted down to −12 eV, or −17 for Bi 6s and Te 5s. A shell may have gaps between its marks, so its centre is a mean and needn't be a level. Weight in a distant band can pull a mark far out, and the centre too.", "Densities of states are of both spins, and are converged to about 5%, except beside narrow peaks and in dips. Those at the Fermi level are averaged over about 0.1 eV, so beside a steep edge they take in its tail.", "The rest of the states lies in shells that aren't named, such as most elements' outer s, or in no orbital, as between the atoms.", "These states are calculated without spin–orbit coupling, which would split Bi 6p and Te 5p."], "structure": {"cell": {"a": 8.992, "c": 6.479}, "sites": [["Bi", "6h", 0.1086, 0.4019, 0.25], ["O", "2c", "1/3", "2/3", 0.25], ["Te", "6h", 0.3808, 0.296, 0.25]], "relaxed_in": "r²SCAN+rVV10", "starting_structure": "a calculated one from the Alexandria database"}, "values": {"filled_shells": {"Bi 6s": {"electrons_per_atom": 1.9, "centre_eV": -11.34, "lower_mark_eV": -13.2, "upper_mark_eV": -5.1}, "Bi 6p": {"electrons_per_atom": 2.2, "centre_eV": -4.11, "lower_mark_eV": -7.1, "upper_mark_eV": -1.1}, "O 2p": {"electrons_per_atom": 4.8, "centre_eV": -4.91, "lower_mark_eV": -6.5, "upper_mark_eV": -2.8}, "Te 5s": {"electrons_per_atom": 1.9, "centre_eV": -11.64, "lower_mark_eV": -13.3, "upper_mark_eV": -8.4}, "Te 5p": {"electrons_per_atom": 4.3, "centre_eV": -3.04, "lower_mark_eV": -5.2, "upper_mark_eV": -1.7}}, "states_at_the_fermi_level_per_eV_per_atom": 0.17, "mean_states_per_eV_per_atom_in_ranges_from_the_fermi_level": {"−1.5 to 0 eV": 0.12, "−0.3 to 0 eV": 0.22, "0 to 0.3 eV": 0.29, "0 to 1.5 eV": 0.56}, "shares_at_the_fermi_level_percent": {"Bi 6p": 71, "Te 5p": 14, "Te 5s": 6, "O 2p": 3, "Bi 6s": 1, "the rest": 5}, "states_at_the_fermi_level_per_eV_per_atom_of_its_element": {"Bi 6s": 0.004, "Bi 6p": 0.28, "O 2p": 0.041, "Te 5s": 0.023, "Te 5p": 0.056}}, "ground_state": {"method": "r²SCAN+rVV10", "program": "our DFT code", "energy_above_hull_meV_per_atom": 133, "magnetic_order": "none"}, "notes_on_the_results": {"notes": ["Within 1.5 eV of the Fermi level the density of states, per eV and atom and averaged over about 0.1 eV, is highest (0.78) at the upper end of that range. Unaveraged, it is under 0.002, as in a gap or a very light band, from about −1.32 to −0.67 eV.", "The remaining notes are on the crystal's structure and ground state.", "Spin–orbit coupling takes the ground state's density of states at the Fermi level from 0.17 to 0.25 per eV per atom."]}, "run_times": {"this_property": ["Our DFT code, r²SCAN+rVV10 single point with density of states (14 atoms, 150 k-points, 810-point k-mesh for the density of states): 35 s on 16 vCPUs (AMD EPYC)."]}}